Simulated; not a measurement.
{"formula": "MgPd2Al", "space_group": "Fm-3m", "property": "Bader charges", "method": {"name": "r²SCAN, with Bader's analysis of the density", "program": "our DFT code", "known_error": "In our tests on over 100 crystals, our DFT code's and VASP's mean charges of an element differed by 0.01 e in the median, and by about 0.3 e at most, in perchlorates, where our DFT code's match a calculation with all the electrons."}, "notes": ["A Bader charge is not an oxidation state: in a salt it's usually smaller, and in an alloy it also counts how the atoms share the space.", "Our own script averages the atoms' charges, and gives any maximum of the density on a bond between two like atoms of a non-metal or metalloid to those atoms.", "Electrons between the atoms, as in an electride, count as an atom's unless the density has a maximum there."], "values": {"mean_charges_e": {"Mg": 1.61, "Pd": -1.58, "Al": 1.55}, "mean_basin_volumes_Å3": {"Mg": 5.1, "Pd": 22.9, "Al": 8.3}}, "structure": {"cell": {"a": 6.189}, "sites": [["Mg", "4a", 0, 0, 0], ["Pd", "8c", 0.25, 0.25, 0.25], ["Al", "4b", 0.5, 0.5, 0.5]], "relaxed_in": "r²SCAN", "starting_structure": "a calculated one from the Open Quantum Materials Database"}, "ground_state": {"method": "r²SCAN", "program": "our DFT code", "energy_above_hull_meV_per_atom": 0, "magnetic_order": "none"}, "run_times": {"this_property": ["Our DFT code, r²SCAN single point with Bader charges (4 atoms, 15×15×15 k-mesh): 5 s on 4 vCPUs (AMD EPYC)."]}}